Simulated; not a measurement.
{"title": "Selective deposition: binding and first reactions of CoCp₂ [bis(cyclopentadienyl)cobalt] on amorphous HfO₂ with 6.7 OH per nm²", "notation": "A star marks what is bound to the surface. Cp is cyclopentadienyl.", "series": [{"series": "Selective deposition: CoCp₂ [bis(cyclopentadienyl)cobalt] on each surface", "what_changes": "the surface"}, {"series": "Selective deposition: each precursor on amorphous HfO₂ with 6.7 OH per nm²", "what_changes": "the precursor"}], "method": {"slab": "The slab was cut from a glass that the learned potential PET-MAD-S 1.6 quenched from the melt, and that r²SCAN+rVV10 relaxed to zero stress. Its lower part is held, and carries three split water molecules. That potential placed the water, and annealed the slab, and r²SCAN+rVV10 then chose among several forms. For this record DFT relaxed all but the 49 held atoms of the slab's 105 (Hf₂₈H₁₄O₆₃), in a periodic cell of 11.05 by 10.82 Å at 92° (1.19 nm²) that is 32.5 Å high.", "dft": "Plane-wave PAW DFT in our DFT code, with a cutoff of 540 eV (around which the plane waves fade out), the Γ point alone, Gaussian smearing of 0.01 eV and a dipole correction. Each gas is one molecule in a box, at the same cutoff. Structures were converged on r²SCAN+rVV10's own forces, to 0.03 eV/Å unless a doubt says otherwise, by our optimiser, in which a learned potential only chooses the next point. Each energy is then a single point with a search for lower electronic states, magnetic ones included. The values in HSE06-D3(BJ), optB88-vdW and rev-vdW-DF2 are such single points on r²SCAN+rVV10's structures, and not those methods' own minima or saddles. ωB97M-V was run only where r²SCAN+rVV10 gives the slab a gap of over 1.2 eV in all the states concerned.", "search_for_poses": "Poses of the whole molecule were proposed by the learned potential PET-MAD-S 1.6.0 and another learned potential, from 240 starts and by brief heating. DFT relaxed 6 of the lowest. The bound state is the lowest that stayed whole, of those and of the reactions' own starts, and a lower one may exist.", "search_for_reactions": "The sorts of reaction were chosen by rule, from the molecule's groups and the face's sites. Each was searched with the potential PET-MAD (PET-MAD-S 1.6, learned from r²SCAN without spin), with D3(BJ) added, from many docked starts at a few sites of each kind and from the lowest poses, by climbing from half-made bonds and by driving them. A second search with a learned potential proposed further paths. DFT followed the likeliest paths of the likeliest sorts, going by their tops and by how firmly their products are held. A product is its own path's, and a lower one may lie at another site. A saddle has a negative curvature in DFT, and was followed down on both sides. No barrier was searched for between the gas, the bound state and a path's own start. A lower path, or another reaction altogether, may exist.", "warnings": "The optimiser's points go through the program's interface for dynamics, which can warn of a trajectory's energy whenever the search jumps to an unrelated structure. A real change of electronic state at a given structure shows against its single point, and is then listed as a doubt.", "states": "All of these are r²SCAN+rVV10's, unless a key names another method. An atom's number is its place in the cell, and a bonded neighbour is any atom within about 1.3 times the sum of the covalent radii, which at a saddle can be a mere contact. Energies count from the surface before the step, with any arriving gas far away. An imaginary wavenumber is from DFT's curvature along a direction that the optimiser's model gave, so its size is a lower limit. Atoms' moments are Hirshfeld's. A slab's gap and edges are those of the whole thin slab at its k-points, surface states and underside included, so they aren't the material's own. Where a molecule has no bound empty level, its LUMO is a state of its box. The dipole is the whole cell's, and is positive where its positive end is on top. Lists of vibrations hold the other atoms still, and so can give a smaller imaginary one. Positions are those of the molecule and the atoms that hold it, with the vacuum along +z."}, "known_errors": ["This method's transition states missed our check against measurements: r²SCAN+rVV10 put 18 of 19, mostly of small molecules on silicon and metals, lower against the gas than experiments do, and was off by 0.38 eV on average (76% of their mean size, or 3.7 decades in a rate at 250 °C), and rev-vdW-DF2 by 0.30 eV (59%). A second check judged r²SCAN+rVV10's mean errors by pass marks that we fixed beforehand. Its measurements are mostly of small molecules, and its desorptions mostly of weakly bound ones, near 200 K. The 55 free-energy barriers to desorption from metals were 22% off, mostly too high, which passes, but is no better than guessing one value for all (rev-vdW-DF2 was 30% off, mostly too low, and misses). Without Au and Ag r²SCAN+rVV10's error is 32%, which would miss. The 31 on bare oxides and graphite were 18% off, which passes (rev-vdW-DF2 was 29% off, and misses). The 20 prefactors of desorption were 1.5 decades off, mostly too high, which only just passes, but is no better than guessing one value for all. The 16 free-energy barriers to a first reaction on metals were 26% off, mostly too low, which misses (rev-vdW-DF2 was 26% off, mostly too low, and misses). The 14 free-energy barriers to a layer's decomposition on metals were 51% off, mostly too high, which misses, and is no better than guessing one value for all (rev-vdW-DF2 was 50% off, and misses). The worst was four times too high, in a perfect layer that left its fragments no free site, and 3 more layers gave no value. The 10 chances that a precursor reacts at a collision were 4.2 decades off, too high in 8, which misses, and is no better than guessing one value for all (rev-vdW-DF2 was 4.0 decades off, too high in 8, and misses). About half of those references are our estimates from the dose that saturates a face, whereas the calculation is for its best site. The 12 chances that H₂ or CH₄ reacts at a collision with a metal were 1.6 decades off, too high in 12, which passes (rev-vdW-DF2 was 1.0 decades off, too high in 10, and passes). The 43 full layers' densities were 27% off, which misses. On metals the outcome was right for 42 of 43 molecules that react on heating, and 18 of 27 that leave whole, which misses. Another 5 of its slowest cases hadn't ended. No rate was checked for a precursor of Mo, Ru or Hf, on a native oxide, or for any precursor on a layer.", "In r²SCAN+rVV10, 39 bound states moved by 0.02 eV on average (1% of the binding), and by 0.2 eV at most. The tops of 34 fastest reactions moved by 0.11 eV (11% of the barrier): four were lower by 0.1 to 0.5 eV, and three were higher, the worst by 0.8 and 1.2 eV. Once a slower reaction's top fell by 0.5 eV, which made it the fastest. Both searches share their potentials and their rules for sites, so they can miss the same path.", "Four cases with cobalt's spin, three of them on its oxide, were repeated in VASP as r²SCAN+rVV10 single points. Of their 14 energies, 12 agree within 0.03 eV (by 1% of their mean size, on average). The other two are 0.4 and 1.1 eV higher in VASP (32% and 24%), which kept another spin in the first, and probably another electronic state in the second. Two repeats on the metal didn't finish.", "Outside the rates, energies are electronic ones, extrapolated to no smearing, with no zero-point, thermal or entropy terms and no spin–orbit coupling. They hold for this slab and coverage, and the slab's size wasn't varied for this case.", "The face is one ideal slab, without steps, defects or impurities other than any that its description names, and it carries one such molecule in each cell.", "These are calculated steps on ideal slabs, and no forecast of whether or where a film grows, even where the methods agree. A rule that we built on such steps called 22 of 50 published cases of selective deposition rightly (44%), where always saying “no selectivity” gets 25."], "doubts": ["This is one patch of 1.2 nm² of one glass, whose sites differ from each other and from other patches'."], "binding": {"value": {"quantity": "adsorption energy, which is negative where it binds. With its sign turned it's the barrier to desorption, if none lies in the way of adsorption", "eV": {"r²SCAN+rVV10": -1.05, "HSE06-D3(BJ)": -1.27, "optB88-vdW": -1.16, "rev-vdW-DF2": -0.9}, "agreement": "The slab's 4 methods with dispersion agree on the sign, and span 0.37 eV, or 35% of r²SCAN+rVV10's value."}, "relaxed_poses_above_the_lowest_in_r²SCAN+rVV10_eV": "0.00, 0.00, 0.05, 0.05, 0.08, 0.12. These are the relaxations' own energies, before any search for a lower magnetic state.", "held_by": "no bond or hydrogen bond, going by distances", "shortest_distances_Å": {"its C to the face's H": 2.3}, "states": {"the surface alone": {"bonded_neighbours_Å": {"Hf73": "O59 1.95, O63 2.05, O76 2.08, O77 2.09, O66 2.20, O67 2.23", "H99": "O72 0.96"}, "bader_charges_e": {"Hf73": 2.67, "H99": 0.59}, "gap_eV": {"r²SCAN+rVV10": 4.29, "HSE06-D3(BJ)": 5.31}, "band_edges_from_the_vacuum_eV": {"r²SCAN+rVV10": {"highest_filled": -5.69, "lowest_empty": -1.4}, "HSE06-D3(BJ)": {"highest_filled": -6.39, "lowest_empty": -1.07}}, "dipole_e_Å": 0.45}, "the free molecule": {"bonded_neighbours_Å": {"Co106": "10 C at 2.06 to 2.12", "C109": "H114 1.08, C110 1.41, C108 1.43, Co106 2.12", "H115": "C110 1.08"}, "bader_charges_e": {"Co106": 0.78, "C109": -0.1, "H115": 0.04}, "moments_muB": {"molecule": 1.0, "Co106": 0.81}, "homo_lumo_gap_eV": {"r²SCAN+rVV10": 0.87, "HSE06-D3(BJ)": 2.43}}, "the bound molecule": {"bonded_neighbours_Å": {"Hf73": "O59 1.95, O63 2.06, O76 2.08, O77 2.10, O66 2.20, O67 2.23", "H99": "O72 0.97", "Co106": "10 C at 2.06 to 2.13", "C109": "H114 1.08, C108 1.41, C110 1.44, Co106 2.12", "H115": "C110 1.08"}, "bader_charges_e": {"Hf73": 2.67, "H99": 0.59, "Co106": 0.79, "C109": -0.15, "H115": 0.05, "sum over the atoms from the gas": 0.0}, "moments_muB": {"cell": 1.0, "Co106": 0.81}, "gap_eV": {"r²SCAN+rVV10": 0.91, "HSE06-D3(BJ)": 2.45}, "dipole_e_Å": 0.49}}, "vibrations": {"method": "r²SCAN+rVV10, harmonic, with imaginary wavenumbers written as negative", "moving_atoms": "C10H10Co", "zero_point_energy_less_the_reactants_eV": 0.05, "wavenumbers_per_cm": [3234, 3228, 3226, 3218, 3216, 3208, 3207, 3205, 3200, 3184, 1459, 1458, 1428, 1424, 1375, 1366, 1356, 1324, 1282, 1272, 1131, 1127, 1071, 1069, 1060, 1049, 1033, 1027, 1004, 996, 953, 906, 901, 897, 871, 855, 844, 840, 836, 826, 815, 801, 791, 780, 610, 596, 593, 406, 392, 342, 326, 286, 256, 230, 162, 155, 75, 64, 53, 49, 47, 34, 27]}, "positions_Å": "O59 -4.05 -0.36 13.49; O63 -2.19 1.73 14.26; O66 -4.48 1.87 15.09; O67 -2.80 -2.05 14.84; O72 -5.94 2.86 17.57; Hf73 -3.14 0.13 15.14; O76 -1.12 -0.30 15.39; O77 -4.52 -0.11 16.70; H99 -5.14 2.93 18.10; Co106 -1.00 1.84 19.10; C107 -1.64 3.71 19.75; C108 -2.67 2.73 19.94; C109 -3.04 2.21 18.68; C110 -2.17 2.82 17.71; C111 -1.37 3.81 18.37; H112 -1.17 4.29 20.53; H113 -3.08 2.43 20.89; H114 -3.70 1.38 18.49; H115 -2.18 2.64 16.64; H116 -0.66 4.47 17.89; C117 0.40 1.07 20.41; C118 -0.62 0.08 20.17; C119 -0.62 -0.21 18.80; C120 0.38 0.61 18.17; C121 1.07 1.33 19.19; H122 0.63 1.51 21.37; H123 -1.28 -0.33 20.91; H124 -1.29 -0.88 18.28; H125 0.59 0.64 17.12; H126 1.87 2.04 19.03"}, "reactions": [{"sort": "exchange of its C₅H₅ with the face's O–H", "equation": "O–H* + CoCp₂ → O–Co(C₅H₅)* + CpH", "reacting_bonds": {"where_the_path's_search_began": "at an OH bonded to two Hf, with that group's own hydrogen", "bonds_to_form": ["H99–C117", "Co106–O72"], "bonds_to_break": ["O72–H99"], "bonds_free_to_break_or_stay": ["Co106–C117", "Co106–C118", "Co106–C119", "Co106–C120", "Co106–C121"]}, "outcome": "Two saddles were found on the path. The product has a lower form, which DFT relaxed from another start, and the way to it wasn't calculated.", "doubts": ["Some of these results are doubtful; see the notes after them."], "values": [{"quantity": "barrier, from the bound molecule to the highest saddle", "eV": {"r²SCAN+rVV10": 1.38, "HSE06-D3(BJ)": 1.55, "optB88-vdW": 1.44, "rev-vdW-DF2": 1.47}, "agreement": "The slab's 4 methods with dispersion span 0.17 eV, or 12% of r²SCAN+rVV10's value."}, {"quantity": "energy of the highest saddle, from the reactants apart", "eV": {"r²SCAN+rVV10": 0.33, "HSE06-D3(BJ)": 0.28, "optB88-vdW": 0.28, "rev-vdW-DF2": 0.58}, "agreement": "The slab's 4 methods with dispersion agree on the sign, and span 0.30 eV, or 91% of r²SCAN+rVV10's value."}, {"quantity": "reaction energy with all the products on the surface, from the reactants apart", "eV": {"r²SCAN+rVV10": -0.48, "HSE06-D3(BJ)": -0.42, "optB88-vdW": -0.59, "rev-vdW-DF2": -0.24}, "agreement": "The slab's 4 methods with dispersion agree on the sign, and span 0.35 eV, or 73% of r²SCAN+rVV10's value."}, {"quantity": "reaction energy with the by-product in the gas, from the reactants apart", "eV": {"r²SCAN+rVV10": 0.14, "HSE06-D3(BJ)": -0.48, "optB88-vdW": 0.38, "rev-vdW-DF2": 0.7}, "agreement": "The slab's 4 methods with dispersion disagree on the sign, and span 1.18 eV, or 843% of r²SCAN+rVV10's value."}, {"quantity": "the same, with the product in its settled form", "eV": {"r²SCAN+rVV10": -0.04, "HSE06-D3(BJ)": -0.3, "optB88-vdW": -0.1, "rev-vdW-DF2": 0.14}, "agreement": "The slab's 4 methods with dispersion disagree on the sign, and span 0.44 eV, about a value near zero."}, {"quantity": "desorption energy of the by-product, which includes the surface's relaxation afterwards, with no barrier searched for", "eV": {"r²SCAN+rVV10": 0.63, "HSE06-D3(BJ)": -0.06, "optB88-vdW": 0.97, "rev-vdW-DF2": 0.94}, "agreement": "The slab's 4 methods with dispersion disagree on the sign, and span 1.03 eV, or 163% of r²SCAN+rVV10's value."}], "notes": ["HSE06-D3(BJ)'s values are less sure, since the program warned of the surface after the step (dispersion reference change).", "In HSE06-D3(BJ) the atoms' moments differ much from r²SCAN+rVV10's in saddle 1.", "optB88-vdW's values are less sure, since the program warned of the surface after the step (changed spin).", "In optB88-vdW the atoms' moments differ much from r²SCAN+rVV10's in the surface after the step.", "rev-vdW-DF2's values are less sure, since the program warned of the surface after the step (changed spin).", "In rev-vdW-DF2 the atoms' moments differ much from r²SCAN+rVV10's in the surface after the step."], "states": [{"state": "the path's start", "is": "a minimum", "energy_eV": -1.0, "lengths_Å": {"H99–C117": 2.82, "Co106–O72": 3.89, "O72–H99": 0.97, "Co106–C117": 2.07, "Co106–C118": 2.12, "Co106–C119": 2.06, "Co106–C120": 2.12, "Co106–C121": 2.09}, "bonded_neighbours_Å": {"O72": "H99 0.97, Hf74 2.13, Hf55 2.21", "H99": "O72 0.97", "Co106": "10 C at 2.06 to 2.14", "C117": "H122 1.08, C118 1.42, C121 1.44, Co106 2.07", "C118": "H123 1.08, C117 1.42, C119 1.42, Co106 2.12", "C119": "H124 1.08, C118 1.42, C120 1.43, Co106 2.06", "C120": "H125 1.08, C121 1.41, C119 1.43, Co106 2.12", "C121": "H126 1.08, C120 1.41, C117 1.44, Co106 2.09"}, "bader_charges_e": {"O72": -1.32, "H99": 0.59, "Co106": 0.77, "C117": -0.15, "C118": -0.12, "C119": -0.13, "C120": -0.11, "C121": -0.14, "sum over the atoms from the gas": 0.02}, "moments_muB": {"cell": 1.0, "Co106": 0.81}, "gap_eV": {"r²SCAN+rVV10": 0.89, "HSE06-D3(BJ)": 2.41}, "dipole_e_Å": 0.48}, {"state": "saddle 1", "is": "a saddle", "energy_eV": 0.33, "lengths_Å": {"H99–C117": 2.06, "Co106–O72": 2.39, "O72–H99": 0.98, "Co106–C117": 2.85, "Co106–C118": 2.9, "Co106–C119": 2.33, "Co106–C120": 1.99, "Co106–C121": 2.21}, "angles_deg": {"O72–H99–C117": 147, "Co106–C117–H99": 58, "H99–O72–Co106": 83, "C117–Co106–O72": 67, "C118–Co106–O72": 67, "C119–Co106–O72": 92, "C120–Co106–O72": 118, "C121–Co106–O72": 94}, "imaginary_wavenumber_per_cm": 85, "bonded_neighbours_Å": {"O72": "H99 0.98, Hf74 2.18, Hf55 2.20", "H99": "O72 0.98", "Co106": "8 C at 1.99 to 2.33", "C117": "H122 1.08, C118 1.38, C121 1.44", "C118": "H123 1.08, C117 1.38, C119 1.44", "C119": "H124 1.08, C120 1.42, C118 1.44, Co106 2.33", "C120": "H125 1.08, C119 1.42, C121 1.43, Co106 1.99", "C121": "H126 1.08, C120 1.43, C117 1.44, Co106 2.21"}, "bader_charges_e": {"O72": -1.34, "H99": 0.59, "Co106": 0.84, "C117": -0.1, "C118": -0.08, "C119": -0.16, "C120": -0.13, "C121": -0.14}, "moments_muB": {"cell": 1.0, "Co106": 0.95}, "gap_eV": {"r²SCAN+rVV10": 0.84, "HSE06-D3(BJ)": 2.45}, "dipole_e_Å": 0.44}, {"state": "intermediate 1", "is": "a minimum", "energy_eV": -0.12, "lengths_Å": {"H99–C117": 2.09, "Co106–O72": 1.93, "O72–H99": 0.99, "Co106–C117": 3.4, "Co106–C118": 3.41, "Co106–C119": 2.7, "Co106–C120": 2.06, "Co106–C121": 2.68}}, {"state": "saddle 2", "is": "a saddle", "energy_eV": 0.28, "lengths_Å": {"H99–C117": 1.37, "Co106–O72": 1.91, "O72–H99": 1.27, "Co106–C117": 3.0, "Co106–C118": 3.39, "Co106–C119": 2.96, "Co106–C120": 2.16, "Co106–C121": 2.24}, "angles_deg": {"O72–H99–C117": 157, "Co106–C117–H99": 50, "H99–O72–Co106": 94, "C117–Co106–O72": 59, "C118–Co106–O72": 65, "C119–Co106–O72": 87, "C120–Co106–O72": 106, "C121–Co106–O72": 84}, "imaginary_wavenumber_per_cm": 1202, "bonded_neighbours_Å": {"O72": "Co106 1.91, Hf74 2.17, Hf55 2.22", "H99": "C117 1.37", "Co106": "O72 1.91, C111 2.05, C108 2.07, C110 2.08, C109 2.10, C107 2.11, C120 2.16, C121 2.24", "C117": "H122 1.08, H99 1.37, C118 1.44, C121 1.45", "C118": "H123 1.08, C119 1.38, C117 1.44", "C119": "H124 1.08, C118 1.38, C120 1.44", "C120": "H125 1.08, C121 1.41, C119 1.44, Co106 2.16", "C121": "H126 1.08, C120 1.41, C117 1.45, Co106 2.24"}, "bader_charges_e": {"O72": -1.27, "H99": 0.43, "Co106": 0.88, "C117": -0.18, "C118": -0.04, "C119": -0.08, "C120": -0.13, "C121": -0.13}, "moments_muB": {"cell": 1.0, "Co106": 0.92}, "gap_eV": {"r²SCAN+rVV10": 1.76, "HSE06-D3(BJ)": 3.19}, "dipole_e_Å": 0.55}, {"state": "the path's end", "is": "a minimum", "energy_eV": -0.48, "lengths_Å": {"H99–C117": 1.09, "Co106–O72": 1.87, "O72–H99": 2.49, "Co106–C117": 3.07, "Co106–C118": 3.45, "Co106–C119": 3.0, "Co106–C120": 2.1, "Co106–C121": 2.08}, "bonded_neighbours_Å": {"O72": "Co106 1.87, Hf74 2.08, Hf55 2.12", "H99": "C117 1.09", "Co106": "O72 1.87, C111 2.08, C121 2.08, C108 2.10, C120 2.10, C110 2.11, C107 2.12, C109 2.14", "C117": "H99 1.09, H122 1.10, C118 1.49, C121 1.51", "C118": "H123 1.08, C119 1.35, C117 1.49", "C119": "H124 1.08, C118 1.35, C120 1.46", "C120": "H125 1.08, C121 1.40, C119 1.46, Co106 2.10", "C121": "H126 1.08, C120 1.40, C117 1.51, Co106 2.08"}, "bader_charges_e": {"O72": -1.29, "H99": 0.1, "Co106": 0.94, "C117": 0.01, "C118": -0.03, "C119": -0.06, "C120": -0.12, "C121": -0.11}, "moments_muB": {"cell": 1.0, "Co106": 0.95}, "gap_eV": {"r²SCAN+rVV10": 1.99, "HSE06-D3(BJ)": 3.46}, "dipole_e_Å": 0.9}, {"state": "the surface after the step", "is": "a minimum", "lengths_Å": {"Co106–O72": 1.93}, "bonded_neighbours_Å": {"O72": "Co106 1.93, Hf74 2.02, Hf55 2.11", "Co106": "O72 1.93, O103 2.01, C110 2.17, C109 2.18, C111 2.23, C108 2.24, C107 2.29"}, "bader_charges_e": {"O72": -1.32, "Co106": 1.17}, "moments_muB": {"cell": 3.0, "Co106": 2.5}, "gap_eV": {"r²SCAN+rVV10": 1.54, "HSE06-D3(BJ)": 3.53}, "band_edges_from_the_vacuum_eV": {"r²SCAN+rVV10": {"highest_filled": -4.44, "lowest_empty": -2.91}, "HSE06-D3(BJ)": {"highest_filled": -5.23, "lowest_empty": -1.7}}, "dipole_e_Å": 0.55, "other_bonds_since_the_reactants": "O103–Co106 formed"}, {"state": "the leaving gas", "is": "a molecule of C₅H₆", "lengths_Å": {"H99–C117": 1.1}, "bonded_neighbours_Å": {"H99": "C117 1.10", "C117": "H122 1.10, H99 1.10, C118 1.50, C121 1.50", "C118": "H123 1.08, C119 1.35, C117 1.50", "C119": "H124 1.08, C118 1.35, C120 1.46", "C120": "H125 1.08, C121 1.35, C119 1.46", "C121": "H126 1.08, C120 1.35, C117 1.50"}, "bader_charges_e": {"H99": 0.03, "C117": 0.02, "C118": -0.05, "C119": -0.04, "C120": -0.04, "C121": -0.05}, "homo_lumo_gap_eV": {"r²SCAN+rVV10": 4.15, "HSE06-D3(BJ)": 5.0}}, {"state": "the settled product", "bonded_neighbours_Å": {"O72": "Co106 1.90, Hf74 2.03, Hf55 2.08", "Co106": "O72 1.90, O103 1.93, C108 2.04, C110 2.04, C107 2.07, C111 2.08, C109 2.08"}, "bader_charges_e": {"O72": -1.3, "Co106": 0.99}, "moments_muB": {"cell": 1.0, "Co106": 0.9}, "gap_eV": {"r²SCAN+rVV10": 1.92, "HSE06-D3(BJ)": 3.81}, "dipole_e_Å": 0.41}], "vibrations_at_its_top": {"method": "r²SCAN+rVV10, harmonic, with imaginary wavenumbers written as negative", "moving_atoms": "C10H11CoO2", "zero_point_energy_less_the_reactants_eV": 0.02, "wavenumbers_per_cm": [3370, 3234, 3223, 3217, 3214, 3206, 3202, 3201, 3198, 3188, 3174, 1474, 1467, 1435, 1422, 1370, 1369, 1356, 1309, 1284, 1276, 1133, 1124, 1082, 1066, 1061, 1040, 1031, 1023, 1008, 988, 923, 907, 898, 887, 852, 846, 841, 837, 831, 816, 803, 792, 776, 768, 755, 714, 649, 630, 602, 583, 493, 428, 398, 383, 347, 319, 302, 290, 280, 201, 187, 168, 133, 97, 83, 72, 58, 48, 32, 26, -222]}, "positions_Å": {"saddle 1": "Hf55 4.21 4.77 16.79; O72 5.31 2.98 17.46; Hf74 4.92 1.36 16.05; H99 6.26 3.21 17.40; Co106 5.95 2.21 19.63; C107 4.73 0.49 19.69; C108 3.87 1.59 19.55; C109 4.10 2.47 20.65; C110 5.02 1.86 21.54; C111 5.46 0.67 20.92; H112 4.82 -0.36 19.02; H113 3.21 1.81 18.72; H114 3.61 3.43 20.79; H115 5.39 2.28 22.45; H116 6.21 -0.01 21.30; C117 8.19 2.76 17.96; C118 7.89 4.01 18.46; C119 7.56 3.89 19.86; C120 7.81 2.55 20.24; C121 8.04 1.81 19.04; H122 8.45 2.54 16.94; H123 7.86 4.94 17.90; H124 7.39 4.71 20.54; H125 7.92 2.18 21.25; H126 8.30 0.76 18.99", "the surface after the step": "Hf55 4.18 4.60 16.73; O72 5.14 2.87 17.48; Hf74 4.95 1.38 16.12; O103 5.11 5.19 18.55; Co106 6.53 3.75 18.49; C107 8.20 2.23 18.82; C108 7.92 2.91 20.03; C109 8.17 4.29 19.83; C110 8.58 4.47 18.47; C111 8.59 3.18 17.86; H112 8.05 1.17 18.65; H113 7.58 2.46 20.96; H114 8.07 5.07 20.56; H115 8.87 5.40 18.01; H116 8.82 2.98 16.82"}, "notes_on_the_results": {"doubts": ["The total spin changes between the path's end and the products apart. The crossing between the spin states wasn't calculated, and may lie higher or slow the step.", "The program warned of the electronic state or energy of the surface after the step (changed spin)."]}}, {"sort": "scission of its Co–C₅H₅ bond", "equation": "CoCp₂ → Co(C₅H₅)* + C₅H₅*", "reacting_bonds": {"where_the_path's_search_began": "with the molecule's Co brought to an OH bonded to two Hf, and its C to a Hf atom bonded to six O, across the bond between those", "bonds_to_form": ["Co106–O77", "C107–Hf73"], "bonds_to_break": ["Co106–C107", "Co106–C108", "Co106–C109", "Co106–C110", "Co106–C111"], "bonds_free_to_break_or_stay": ["O77–Hf73"]}, "outcome": "Two saddles were found on the path.", "doubts": ["Some of these results are doubtful; see the notes after them."], "values": [{"quantity": "barrier, from the bound molecule to the highest saddle", "eV": {"r²SCAN+rVV10": 1.68, "HSE06-D3(BJ)": 1.32, "optB88-vdW": 1.97, "rev-vdW-DF2": 2.1}, "agreement": "The slab's 4 methods with dispersion span 0.78 eV, or 46% of r²SCAN+rVV10's value."}, {"quantity": "energy of the highest saddle, from the reactants apart", "eV": {"r²SCAN+rVV10": 0.63, "HSE06-D3(BJ)": 0.05, "optB88-vdW": 0.81, "rev-vdW-DF2": 1.2}, "agreement": "The slab's 4 methods with dispersion agree on the sign, and span 1.15 eV, or 183% of r²SCAN+rVV10's value."}, {"quantity": "reaction energy with all the products on the surface, from the reactants apart", "eV": {"r²SCAN+rVV10": 0.13, "HSE06-D3(BJ)": -0.57, "optB88-vdW": 0.65, "rev-vdW-DF2": 1.11}, "agreement": "The slab's 4 methods with dispersion disagree on the sign, and span 1.68 eV, or 1292% of r²SCAN+rVV10's value."}], "notes": ["Where two minima follow each other on the path, the saddle between them wasn't located. They can differ in conformation or in bonding.", "HSE06-D3(BJ)'s values are less sure, since the program warned of saddle 1 and the path's end (dispersion reference change).", "optB88-vdW's values are less sure, since the program warned of the path's end (changed spin).", "In optB88-vdW the atoms' moments differ much from r²SCAN+rVV10's in saddle 2 and the path's end.", "rev-vdW-DF2's values are less sure, since the program warned of the path's end (changed spin).", "In rev-vdW-DF2 the atoms' moments differ much from r²SCAN+rVV10's in saddle 2 and the path's end."], "states": [{"state": "saddle 2", "is": "a saddle", "energy_eV": 0.63, "lengths_Å": {"Co106–O77": 2.01, "C107–Hf73": 2.44, "Co106–C107": 2.98, "Co106–C108": 2.41, "Co106–C109": 3.66, "Co106–C110": 4.58, "Co106–C111": 4.28, "O77–Hf73": 2.26}, "angles_deg": {"C107–Co106–O77": 64, "C108–Co106–O77": 82, "C109–Co106–O77": 94, "C110–Co106–O77": 87, "C111–Co106–O77": 74, "Hf73–O77–Co106": 118, "Co106–C107–Hf73": 84, "O77–Hf73–C107": 72}, "imaginary_wavenumber_per_cm": 107, "bonded_neighbours_Å": {"Hf73": "O59 2.04, O76 2.04, O63 2.06, O66 2.23, O77 2.26, O67 2.30, C107 2.44, C108 2.82", "O77": "H105 0.97, Co106 2.01, Hf73 2.26, Hf74 2.38", "Co106": "O77 2.01, C117 2.10, C119 2.10, C121 2.12, C118 2.13, C120 2.17", "C107": "H112 1.08, C111 1.42, C108 1.45, Hf73 2.44", "C108": "H113 1.10, C109 1.40, C107 1.45, Hf73 2.82", "C109": "H114 1.08, C108 1.40, C110 1.41", "C110": "H115 1.08, C111 1.39, C109 1.41", "C111": "H116 1.08, C110 1.39, C107 1.42"}, "bader_charges_e": {"Hf73": 2.66, "O77": -1.29, "Co106": 1.14, "C107": -0.28, "C108": -0.21, "C109": -0.04, "C110": -0.05, "C111": -0.07, "sum over the atoms from the gas": 0.03}, "moments_muB": {"cell": 3.0, "Co106": 2.43}, "gap_eV": {"r²SCAN+rVV10": 1.12, "HSE06-D3(BJ)": 2.93}, "dipole_e_Å": 0.19}, {"state": "the path's end", "is": "a minimum", "energy_eV": 0.13, "lengths_Å": {"Co106–O77": 2.01, "C107–Hf73": 2.49, "Co106–C107": 3.46, "Co106–C108": 3.56, "Co106–C109": 4.93, "Co106–C110": 5.59, "Co106–C111": 4.88, "O77–Hf73": 2.23}, "bonded_neighbours_Å": {"Hf73": "O76 2.04, O59 2.05, O63 2.06, O66 2.22, O77 2.23, O67 2.35, C107 2.49", "O77": "H105 0.97, Co106 2.01, Hf73 2.23, Hf74 2.45", "Co106": "O100 2.00, O77 2.01, C118 2.17, C119 2.17, C117 2.24, C120 2.28, C121 2.32", "C107": "H112 1.08, C111 1.43, C108 1.44, Hf73 2.49", "C108": "H113 1.08, C109 1.39, C107 1.44", "C109": "H114 1.08, C108 1.39, C110 1.42", "C110": "H115 1.08, C111 1.39, C109 1.42", "C111": "H116 1.08, C110 1.39, C107 1.43"}, "bader_charges_e": {"Hf73": 2.66, "O77": -1.3, "Co106": 1.16, "C107": -0.32, "C108": -0.09, "C109": -0.04, "C110": -0.09, "C111": -0.12, "sum over the atoms from the gas": -0.01}, "moments_muB": {"cell": 3.0, "Co106": 2.5}, "gap_eV": {"r²SCAN+rVV10": 1.52, "HSE06-D3(BJ)": 3.08}, "dipole_e_Å": 0.21, "other_bonds_since_the_reactants": "O100–Co106 formed"}], "notes_on_the_results": {"doubts": ["Co106–C109 parted between intermediate 1 and intermediate 2, where no saddle was located, so the saddles given are those of other parts of the step.", "A lower electronic state turned up at the path's start, and was relaxed there. The path itself was followed in a higher one.", "The total spin changes between the path's start and saddle 1. The crossing between the spin states wasn't calculated, and may lie higher or slow the step.", "The total spin changes between intermediate 1 and intermediate 2. The crossing between the spin states wasn't calculated, and may lie higher or slow the step.", "The total spin changes between intermediate 2 and saddle 2. The crossing between the spin states wasn't calculated, and may lie higher or slow the step.", "The program warned of the electronic state or energy of intermediate 1 (changed spin).", "The single point of saddle 2 has a force of 1.79 eV/Å, where the run that made its structure had 0.01.", "The program warned of the electronic state or energy of saddle 2 (changed spin).", "The program warned of the electronic state or energy of the path's end (changed spin)."]}}], "rates": {"about": "Rates are by transition-state theory, from each named method's energies on r²SCAN+rVV10's structures, with a value for each temperature. The spread is the range of the methods' logarithms. rev-vdW-DF2 and optB88-vdW are close kin, so their agreement shows little. Gases are ideal, with their translation, rigid rotation, symmetry number and spin. Calculated vibrations are r²SCAN+rVV10's harmonic ones, of the whole molecule and of the surface's light atoms that it engages. A small imaginary one counts as real, and any under 50 cm⁻¹ is raised to that. Estimated vibrations come from a rule of ours, which turns a gas's rigid motions into soft vibrations and is fitted to calculated ones, so their prefactors are only typical ones. On 919 calculated states, most of them outside that fit, it misses the free energy's thermal part by 12% on average (about 13-fold in a rate at 280 °C), and by far more with bulky ligands, so it's shifted to match a like calculated state where there is one. Every site is taken to cover 0.2 nm², to match the calculated one, to ignore its neighbours and to trap each molecule that strikes it while it's empty. Desorption follows from that by detailed balance. “At once” marks a constant over kT/h, about 10¹³ s⁻¹, where this theory fails and no spread is given. A reaction's rate is how fast an unreacted site is converted for good, if that were its only reaction. A product can fall back until its by-product leaves, or until a further step uses it up, which is assumed to take a second. Only the time that a site spends unreacted is counted, so a rate can exceed that step's. The rate includes the wait for a molecule, so it can't exceed the collisions, and methods that all reach that limit may still differ on the barrier. Tunnelling, other conformers and a weakly bound molecule's free gliding are left out, so the spread isn't the whole error. These are single steps on an ideal face, and not rates of growth.", "celsius": [150, 250, 350, 450], "gas_pressure_Pa": 10, "log10_collisions_with_a_site_per_second": [4.3, 4.2, 4.2, 4.2], "the_whole_molecule": {"vibrations": "calculated", "entropy_of_adsorption_J_per_mol_K_at_250_C_and_1_bar": -171, "desorption": {"log10_prefactor_per_second_at_250_C": 16.9, "arrhenius_activation_energy_eV_at_250_C": {"r²SCAN+rVV10": 0.93, "rev-vdW-DF2": 0.78, "optB88-vdW": 1.04, "HSE06-D3(BJ)": 1.15}, "log10_rate_constant_per_second": {"r²SCAN+rVV10": [5.9, 8.0, 9.4, 10.4], "rev-vdW-DF2": [7.7, 9.5, 10.6, 11.5], "optB88-vdW": [4.5, 6.9, 8.5, 9.6], "HSE06-D3(BJ)": [3.2, 5.8, 7.6, 8.8], "spread": [4.5, 3.7, 3.0, 2.7]}}, "log10_share_of_sites_taken_if_it_did_not_react": {"r²SCAN+rVV10": [-1.6, -3.8, -5.2, -6.3], "rev-vdW-DF2": [-3.4, -5.2, -6.5, -7.3], "optB88-vdW": [-0.4, -2.7, -4.3, -5.5], "HSE06-D3(BJ)": [0.0, -1.6, -3.4, -4.7], "spread": [3.4, 3.6, 3.1, 2.6]}}, "reactions": [{"equation": "O–H* + CoCp₂ → O–Co(C₅H₅)* + CpH", "vibrations": "calculated", "over_its_transition_state_from_the_bound_molecule": {"log10_prefactor_per_second_at_250_C": 12.3, "arrhenius_activation_energy_eV_at_250_C": {"r²SCAN+rVV10": 1.35, "rev-vdW-DF2": 1.44, "optB88-vdW": 1.41, "HSE06-D3(BJ)": 1.52}, "log10_rate_constant_per_second": {"r²SCAN+rVV10": [-3.8, -0.7, 1.3, 2.9], "rev-vdW-DF2": [-4.9, -1.6, 0.6, 2.2], "optB88-vdW": [-4.5, -1.3, 0.9, 2.4], "HSE06-D3(BJ)": [-5.8, -2.4, 0.0, 1.7], "spread": [2.0, 1.7, 1.3, 1.2]}}, "log10_reverse_rate_constant_per_second": {"r²SCAN+rVV10": [4.8, 6.6, 7.8, 8.7], "rev-vdW-DF2": [4.8, 6.6, 7.8, 8.7], "optB88-vdW": [4.2, 6.1, 7.4, 8.3], "HSE06-D3(BJ)": [6.2, 7.7, 8.8, 9.5], "spread": [2.0, 1.6, 1.4, 1.2]}, "desorption_of_its_by_product": {"log10_rate_constant_per_second": {"r²SCAN+rVV10": [12.9, "at once", "at once", "at once"], "rev-vdW-DF2": [9.1, 11.0, 12.2, 13.1], "optB88-vdW": [8.8, 10.7, 12.0, 12.9], "HSE06-D3(BJ)": ["at once", "at once", "at once", "at once"]}}, "log10_chance_that_a_colliding_molecule_reacts_before_it_leaves": {"r²SCAN+rVV10": [-9.7, -8.7, -8.1, -7.6], "rev-vdW-DF2": [-12.6, -11.1, -10.0, -9.3], "optB88-vdW": [-9.0, -8.2, -7.6, -7.2], "HSE06-D3(BJ)": [-9.0, -8.2, -7.6, -7.2], "spread": [3.6, 2.9, 2.4, 2.1]}, "log10_rate_per_site_per_second_if_it_were_the_only_reaction": {"r²SCAN+rVV10": [-5.4, -4.5, -3.9, -3.4], "rev-vdW-DF2": [-8.3, -6.9, -5.9, -5.1], "optB88-vdW": [-5.0, -4.0, -3.4, -3.0], "HSE06-D3(BJ)": [-5.9, -4.0, -3.4, -3.0], "spread": [3.3, 2.9, 2.5, 2.1]}}, {"equation": "CoCp₂ → Co(C₅H₅)* + C₅H₅*", "note": "By r²SCAN+rVV10 at 150 °C its product mostly falls back, so its rate rests on the assumed further step, and would be higher if that is quicker.", "vibrations": "calculated and estimated", "over_its_transition_state_from_the_bound_molecule": {"log10_prefactor_per_second_at_250_C": 12.6, "log10_rate_constant_per_second": {"r²SCAN+rVV10": [-7.0, -3.3, -0.7, 1.1], "rev-vdW-DF2": [-12.1, -7.4, -4.2, -1.8], "optB88-vdW": [-10.5, -6.1, -3.1, -0.9], "HSE06-D3(BJ)": [-2.8, 0.1, 2.1, 3.5], "spread": [9.3, 7.5, 6.3, 5.3]}}, "log10_rate_per_site_per_second_if_it_were_the_only_reaction": {"r²SCAN+rVV10": [-15.2, -14.9, -14.7, -14.5], "rev-vdW-DF2": [-27.0, -24.4, -22.6, -21.3], "optB88-vdW": [-21.6, -19.9, -18.9, -18.1], "HSE06-D3(BJ)": [-8.1, -8.2, -9.0, -9.6], "spread": [18.9, 16.2, 13.6, 11.7]}}]}, "run_times": ["placing of the adsorbate's starts, by geometry alone: 6 s on 4 vCPUs (Intel Xeon).", "relaxations with a learned potential, and not DFT, 2 runs (126 atoms): 4 to 49 s each on one shared H100.", "anneals by molecular dynamics, and relaxations with a learned potential, and not DFT, 3 runs (115 to 126 atoms): 50 to 93 s each on one shared H100.", "search for poses with the learned potential PET-MAD-S 1.6.0 and D3 (126 atoms): 2,019 s on 16 vCPUs (AMD EPYC).", "r²SCAN+rVV10 relaxation in our DFT code, with the learned potential PET-MAD choosing the steps, 14 runs (105 to 126 atoms): 46 to 2,227 s each on 16 vCPUs (AMD EPYC, Intel Xeon).", "r²SCAN+rVV10 single point in our DFT code, with a search for lower electronic states, 20 runs (105 to 126 atoms): 84 to 906 s each on 16 vCPUs (AMD EPYC, Intel Xeon).", "r²SCAN+rVV10 relaxation of a molecule in our DFT code, with the learned potential PET-MAD choosing the steps (21 atoms): 65 s on 16 vCPUs (AMD EPYC).", "r²SCAN+rVV10 single point of a molecule in our DFT code, with a search for lower electronic states (21 atoms): 63 s on 16 vCPUs (AMD EPYC).", "search for the step's paths with the learned potential PET-MAD and D3(BJ), 2 runs (126 atoms): 5,404 to 8,859 s each on 32 vCPUs (AMD EPYC).", "first guesses at the step's saddles with the learned potential PET-MAD and D3(BJ), 2 runs (126 atoms): 531 to 571 s each on 16 vCPUs (AMD EPYC).", "searches for saddles and their ends with a learned potential, and not DFT, 6 runs (126 atoms): 23 to 696 s each on one shared H100.", "turning groups about their bonds, with no energies, 2 runs: 2 to 3 s each on 4 vCPUs (Intel Xeon).", "checks of the proposed structures with the learned potential PET-MAD and D3(BJ), 2 runs (126 atoms): 561 to 1,304 s each on 8 vCPUs (AMD EPYC, Intel Xeon).", "r²SCAN+rVV10 search for saddles and their ends in our DFT code, with the learned potential PET-MAD choosing the steps, 3 runs (126 atoms): 2,710 to 42,415 s each on 32 vCPUs (AMD EPYC, Intel Xeon).", "rev-vdW-DF2 single point of a molecule in our DFT code, with a search for lower electronic states (21 atoms): 27 s on 16 vCPUs (AMD EPYC).", "optB88-vdW single point of a molecule in our DFT code, with a search for lower electronic states (21 atoms): 67 s on 16 vCPUs (Intel Xeon).", "HSE06-D3(BJ) single point of a molecule in our DFT code, with a search for lower electronic states (21 atoms): 677 s on 16 vCPUs (Intel Xeon).", "rev-vdW-DF2 single point in our DFT code, with a search for lower electronic states, 3 runs (105 to 126 atoms): 45 to 192 s each on 16 vCPUs (AMD EPYC, Intel Xeon).", "optB88-vdW single point in our DFT code, with a search for lower electronic states, 3 runs (105 to 126 atoms): 53 to 179 s each on 16 vCPUs (AMD EPYC).", "HSE06-D3(BJ) single point in our DFT code, with a search for lower electronic states (105 atoms): 22 s on one H200.", "rev-vdW-DF2 single points on 4 structures in our DFT code, with a search for lower electronic states (126 atoms): 1,200 s on 16 vCPUs (Intel Xeon).", "optB88-vdW single points on 4 structures in our DFT code, with a search for lower electronic states (126 atoms): 648 s on 16 vCPUs (AMD EPYC).", "HSE06-D3(BJ) single points on 4 structures in our DFT code, with a search for lower electronic states (126 atoms): 10,476 s on 16 vCPUs (Intel Xeon).", "r²SCAN+rVV10 search for saddles and their ends in our DFT code, with the learned potential PET-MAD choosing the steps, 2 runs (126 atoms): 4,029 to 7,498 s each on 16 vCPUs (AMD EPYC).", "r²SCAN+rVV10 relaxation of a molecule in our DFT code, with the learned potential PET-MAD choosing the steps (11 atoms): 38 s on 8 vCPUs (Intel Xeon).", "r²SCAN+rVV10 single point of a molecule in our DFT code, with a search for lower electronic states (11 atoms): 61 s on 8 vCPUs (Intel Xeon).", "rev-vdW-DF2 single point of a molecule in our DFT code, with a search for lower electronic states (11 atoms): 62 s on 8 vCPUs (Intel Xeon).", "optB88-vdW single point of a molecule in our DFT code, with a search for lower electronic states (11 atoms): 59 s on 8 vCPUs (Intel Xeon).", "HSE06-D3(BJ) single point of a molecule in our DFT code, with a search for lower electronic states (11 atoms): 60 s on 8 vCPUs (Intel Xeon).", "rev-vdW-DF2 single points on 5 structures in our DFT code, with a search for lower electronic states (126 atoms): 1,087 s on 16 vCPUs (Intel Xeon).", "optB88-vdW single points on 5 structures in our DFT code, with a search for lower electronic states (126 atoms): 778 s on 16 vCPUs (AMD EPYC).", "HSE06-D3(BJ) single points on 5 structures in our DFT code, with a search for lower electronic states (126 atoms): 7,448 s on 16 vCPUs (Intel Xeon).", "r²SCAN+rVV10 force constants by finite differences in our DFT code, 15 runs (21 to 126 atoms): 183 to 6,321 s each on 16 vCPUs (AMD EPYC, Intel Xeon).", "HSE06-D3(BJ) single point in our DFT code, with a search for lower electronic states, 2 runs (115 to 126 atoms): 1,477 to 1,889 s each on 16 vCPUs (AMD EPYC, Intel Xeon).", "r²SCAN+rVV10 force constants by finite differences in our DFT code (11 atoms): 726 s on 8 vCPUs (Intel Xeon).", "ωB97M-V single point in our DFT code, with a search for lower electronic states (115 atoms): 2,969 s on 16 vCPUs (AMD EPYC)."]}